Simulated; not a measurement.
{"formula": "Ca2P2O7", "space_group": "C2/m", "property": "spin–orbit splittings at the band edges", "method": {"name": "r²SCAN with spin–orbit coupling", "program": "dft", "known_error": "In our tests on 11 semiconductors with no atom heavier than tellurium, r²SCAN's split-off energies were typically 5% under the measured ones (in Carrier and Wei, arXiv:cond-mat/0403409), while its gaps are usually too narrow, and its spin splittings have had only one test against measurement (Sakano et al., arXiv:1205.3005)."}, "notes": ["The bands, and so the gap, were made self-consistent with spin–orbit coupling, with no atom moved.", "The crystal has an inversion, which with time reversal keeps every level twofold, so no band's spins are split.", "Coordinates of k are in the reciprocal axes of the conventional cell.", "The remaining notes are on the crystal's structure and ground state.", "The gap in r²SCAN is typically 20 to 30% too narrow, by our tests."], "caution": "The crystal's structure or ground state is in some doubt; see the notes after the results.", "values": {"r²SCAN_gap_without_the_coupling_eV": 5.99, "r²SCAN_gap_with_the_coupling_eV": 5.99, "valence_top_at": "zone-boundary point k = (0, 0, 0.5)", "conduction_bottom_at": "Γ", "valence_spin_splitting_meV": 0, "valence_spin_splitting_coefficient_α_eV_Å": 0, "conduction_spin_splitting_meV": 0, "conduction_spin_splitting_coefficient_α_eV_Å": 0}, "measured": ["Measured on Ca2P2O7 (phase not stated): optical gap 8.3 eV."], "structure": {"cell": {"a": 6.875, "b": 9.13, "c": 4.657, "beta": 100.86}, "sites": [["Ca", "4g", 0, 0.3084, 0], ["P", "4i", 0.214, 0, 0.4129], ["O", "2c", 0, 0, 0.5], ["O", "4i", 0.3599, 0, 0.7011], ["O", "8j", 0.2262, 0.1388, 0.2354]], "relaxed_in": "r²SCAN", "starting_structure": "a calculated one from the Alexandria database"}, "ground_state": {"method": "r²SCAN", "program": "dft", "energy_above_hull_meV_per_atom": 21, "magnetic_order": "none"}, "notes_on_the_results": {"notes": ["Without the coupling, neither edge is a threefold level that lies clear of the other bands, so no split-off energy is given.", "The remaining notes are on the crystal's structure and ground state.", "The crystal lies 21 meV per atom above another structure of this formula, in space group P4_1."]}, "run_times": {"this_property": ["r²SCAN+SOC single point with band energies (11 atoms, 75 k-points, with a search for the band edges over many further k-points): 10 s on 16 vCPUs (AMD EPYC)."]}}